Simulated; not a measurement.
{"series": "Ions by the loss of OtBu from Si(OtBu)ₙ, in the gas", "what_changes": "the number of OtBu ligands, n", "about": "These values are gathered from the members' own records, and the series may have further members that aren't given here. A pair of members is compared in the methods that have both. The methods disagree on it if two put it in opposite orders, each by more than any stated margin, and it's otherwise too close to tell if one is within that margin. Signs are counted likewise. A percentage is null where the mean size is within the margin. Agreement between methods doesn't show that they're right.", "quantities": [{"quantity": "the threshold at 0 K of dissociative attachment, with the electron on what is lost, in eV", "methods_and_checks": ["A threshold is the least energy that an electron has to bring for the parts at rest, with no barrier or resonance calculated, and a negative one means that the step gives out energy. Single points in PySCF, in a triple-zeta basis with diffuse functions (quadruple zeta for CCSD(T)), on ωB97X-D3(BJ) structures, with a shared spin–orbit shift and, unless the value is vertical, zero-point energy. A member may never have been made. Each ion has the lowest form that any start reached. Other isomers weren't searched for, and may lie lower. Thresholds of attachment aren't checked against measurements."], "members": [{"member": "e⁻ + Si(OtBu) → Si + OtBu⁻", "ωB97M-V": 2.85, "PBE0-D3(BJ)": 2.81, "r²SCAN-D4": 2.75, "B2GP-PLYP-D3(BJ)": 2.81, "CCSD(T)": 2.74}, {"member": "e⁻ + Si(OtBu)2 → Si(OtBu) + OtBu⁻", "ωB97M-V": 3.08, "PBE0-D3(BJ)": 2.91, "r²SCAN-D4": 2.84, "B2GP-PLYP-D3(BJ)": 3.0}, {"member": "e⁻ + Si(OtBu)3 → Si(OtBu)2 + OtBu⁻", "ωB97M-V": 1.04, "PBE0-D3(BJ)": 1.31, "r²SCAN-D4": 1.38, "B2GP-PLYP-D3(BJ)": 1.23}], "agreement": {"margin": 0.05, "all methods": {"on_each_member's_sign": {"agree": 3, "disagree": 0}, "on_each_pair's_order": {"agree": 3, "disagree": 0}}, "PBE0-D3(BJ) against ωB97M-V": {"on_each_member's_sign": {"agree": 3, "disagree": 0}, "on_each_pair's_order": {"agree": 3, "disagree": 0}, "mean_difference": 0.02, "mean_absolute_difference_as_percent_of_the_mean_size": 6.9, "mean_absolute_difference_in_changes_between_members_as_percent_of_their_mean_size": 21.6}, "r²SCAN-D4 against ωB97M-V": {"on_each_member's_sign": {"agree": 3, "disagree": 0}, "on_each_pair's_order": {"agree": 3, "disagree": 0}, "mean_difference": 0.0, "mean_absolute_difference_as_percent_of_the_mean_size": 9.8, "mean_absolute_difference_in_changes_between_members_as_percent_of_their_mean_size": 28.4}, "B2GP-PLYP-D3(BJ) against ωB97M-V": {"on_each_member's_sign": {"agree": 3, "disagree": 0}, "on_each_pair's_order": {"agree": 3, "disagree": 0}, "mean_difference": 0.0233, "mean_absolute_difference_as_percent_of_the_mean_size": 4.4, "mean_absolute_difference_in_changes_between_members_as_percent_of_their_mean_size": 13.2}}}, {"quantity": "the threshold at 0 K of dissociative ionisation, in eV", "methods_and_checks": ["A threshold is the least energy that an electron has to bring for the parts at rest, with no barrier or resonance calculated, and a negative one means that the step gives out energy. Single points in PySCF, in a triple-zeta basis with diffuse functions (quadruple zeta for CCSD(T)), on ωB97X-D3(BJ) structures, with a shared spin–orbit shift and, unless the value is vertical, zero-point energy. A member may never have been made. Each ion has the lowest form that any start reached. Other isomers weren't searched for, and may lie lower. The check that follows covers only the members that are marked as within it. On 16 measured thresholds of dissociative ionisation (of halomethanes, three hydrides and three carbonyls), ωB97M-V is off by a mean of 0.25 eV (2.1%), which passes the limit of 3% that was set beforehand, as do its trends."], "members": [{"member": "e⁻ + Si(OtBu) → Si⁺ + OtBu + 2 e⁻", "ωB97M-V": 12.52, "PBE0-D3(BJ)": 12.67, "r²SCAN-D4": 12.75, "B2GP-PLYP-D3(BJ)": 12.64, "CCSD(T)": 12.74}, {"member": "e⁻ + Si(OtBu)2 → Si(OtBu)⁺ + OtBu + 2 e⁻", "ωB97M-V": 10.53, "PBE0-D3(BJ)": 10.55, "r²SCAN-D4": 10.54, "B2GP-PLYP-D3(BJ)": 10.61}, {"member": "e⁻ + Si(OtBu)3 → Si(OtBu)2⁺ + OtBu + 2 e⁻", "ωB97M-V": 10.77, "PBE0-D3(BJ)": 10.68, "r²SCAN-D4": 10.63, "B2GP-PLYP-D3(BJ)": 10.83}], "agreement": {"margin": 0.05, "all methods": {"on_each_member's_sign": {"agree": 3, "disagree": 0}, "on_each_pair's_order": {"agree": 3, "disagree": 0}}, "PBE0-D3(BJ) against ωB97M-V": {"on_each_member's_sign": {"agree": 3, "disagree": 0}, "on_each_pair's_order": {"agree": 3, "disagree": 0}, "mean_difference": 0.0267, "mean_absolute_difference_as_percent_of_the_mean_size": 0.8, "mean_absolute_difference_in_changes_between_members_as_percent_of_their_mean_size": 12.1}, "r²SCAN-D4 against ωB97M-V": {"on_each_member's_sign": {"agree": 3, "disagree": 0}, "on_each_pair's_order": {"agree": 3, "disagree": 0}, "mean_difference": 0.0333, "mean_absolute_difference_as_percent_of_the_mean_size": 1.1, "mean_absolute_difference_in_changes_between_members_as_percent_of_their_mean_size": 18.6}, "B2GP-PLYP-D3(BJ) against ωB97M-V": {"on_each_member's_sign": {"agree": 3, "disagree": 0}, "on_each_pair's_order": {"agree": 3, "disagree": 0}, "mean_difference": 0.0867, "mean_absolute_difference_as_percent_of_the_mean_size": 0.8, "mean_absolute_difference_in_changes_between_members_as_percent_of_their_mean_size": 3.0}}}, {"quantity": "the threshold at 0 K of dissociative attachment, with the electron on what remains, in eV", "methods_and_checks": ["A threshold is the least energy that an electron has to bring for the parts at rest, with no barrier or resonance calculated, and a negative one means that the step gives out energy. Single points in PySCF, in a triple-zeta basis with diffuse functions (quadruple zeta for CCSD(T)), on ωB97X-D3(BJ) structures, with a shared spin–orbit shift and, unless the value is vertical, zero-point energy. A member may never have been made. Each ion has the lowest form that any start reached. Other isomers weren't searched for, and may lie lower. Thresholds of attachment aren't checked against measurements."], "members": [{"member": "e⁻ + Si(OtBu) → Si⁻ + OtBu", "ωB97M-V": 3.34, "PBE0-D3(BJ)": 3.03, "r²SCAN-D4": 2.93, "B2GP-PLYP-D3(BJ)": 3.39, "CCSD(T)": 3.22}, {"member": "e⁻ + Si(OtBu)2 → Si(OtBu)⁻ + OtBu", "ωB97M-V": 4.54, "PBE0-D3(BJ)": 4.06, "r²SCAN-D4": 3.96, "B2GP-PLYP-D3(BJ)": 4.5}], "agreement": {"margin": 0.05, "all methods": {"on_each_member's_sign": {"agree": 2, "disagree": 0}, "on_each_pair's_order": {"agree": 1, "disagree": 0}}, "PBE0-D3(BJ) against ωB97M-V": {"on_each_member's_sign": {"agree": 2, "disagree": 0}, "on_each_pair's_order": {"agree": 1, "disagree": 0}, "mean_difference": -0.395, "mean_absolute_difference_as_percent_of_the_mean_size": 10.0, "mean_absolute_difference_in_changes_between_members_as_percent_of_their_mean_size": 14.2}, "r²SCAN-D4 against ωB97M-V": {"on_each_member's_sign": {"agree": 2, "disagree": 0}, "on_each_pair's_order": {"agree": 1, "disagree": 0}, "mean_difference": -0.495, "mean_absolute_difference_as_percent_of_the_mean_size": 12.6, "mean_absolute_difference_in_changes_between_members_as_percent_of_their_mean_size": 14.2}, "B2GP-PLYP-D3(BJ) against ωB97M-V": {"on_each_member's_sign": {"agree": 2, "disagree": 0}, "on_each_pair's_order": {"agree": 1, "disagree": 0}, "mean_difference": 0.005, "mean_absolute_difference_as_percent_of_the_mean_size": 1.1, "mean_absolute_difference_in_changes_between_members_as_percent_of_their_mean_size": 7.5}}}]}